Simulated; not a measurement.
{"material": "amorphous SiO₂/largely crystalline HfO₂ with an oxide layer of 75% Na and 25% Mo", "family": "dipole layers between amorphous silica and largely crystalline hafnia", "design": {"dopant": "Na", "codopant": "Mo", "share": 25}, "added_cations_1e14_per_cm2": {"Mo": 1.81, "Na": 5.44}, "method": "Learned potentials made this structure. NEP89 quenched the two films, and PET-MAD relaxed them, and then, with every mass set to 25 u, melted the middle of the stack at 5000 K, held it at 3200 K for 4.5 ps, cooled it to 1400 K in 9 ps and then to 100 K, and relaxed it. r²SCAN at 500 eV (PAW, Γ point, dipole correction) then relaxed it for up to 12 steps, towards 0.12 eV/Å. Atoms tagged 0 stayed where the potentials put them, and those tagged 2 moved as one body. The undoped stacks' and crystalline oxides' values were calculated beforehand in the DFT code, with the same PAW files. A threshold shift is the vacuum step of a blank, which is the same stack with a layer of HfO₂, less this stack's.", "check_against_measurements": "This method missed its check: for six elements, differences between mean shifts were 0.32 V off, where 0.25 was allowed and predicting no change gives 0.44. That supports a large change's direction, and not its size. The other quantities are unchecked. No measured shift was compared for Mo. No measured shift was compared for Na.", "limits": "There is no silicon channel, gate metal or fixed charge, and the layer was put at the interface by hand. The potentials have no explicit long-range electrostatics. PET-MAD's energies favour large dipoles more than r²SCAN's do, so it probably exaggerates differences between layers. The slab's free faces can set its gap. The melt's height is fixed by an assumed volume for each oxide, which the added thickness mostly repeats.", "note": "This is one small glass. Its step scatters from glass to glass by 0.6 to 1.2 V, depending on the layer, so only the mean of many is a prediction. A state's shares are as the DFT code divides it among the atoms, and another division would give other shares.", "zero_of_the_shifts": "The blank only adds HfO₂ to HfO₂, which should shift nothing, yet its vacuum step lies 0.26 ± 0.05 V from that of the stack with no layer, for an unknown cause. So the zero of these shifts is unsure by about that much, and those from the blank were mostly more negative than the measured ones.", "threshold_shift_of_all_cells_V": {"mean": -1.388, "standard_error": 0.07, "cells": 127, "mean_from_the_stack_with_no_layer": -1.122}, "r2SCAN": {"vacuum_step_hafnia_less_silica_eV": -0.655, "slab_gap_eV": 2.701, "highest_filled_state_shares": {"O": 0.93, "Si": 0.05, "Hf": 0.0, "Mo": 0.0, "Na": 0.02}, "lowest_empty_state_shares": {"O": 0.4, "Si": 0.01, "Hf": 0.03, "Mo": 0.55, "Na": 0.01}, "threshold_shift_V": -0.64, "largest_force_left_eV_per_angstrom": 0.099, "dopants": {"Mo": {"effective_coordination_number": 4.3, "oxygen_bond_angstrom": 1.796, "share_of_its_oxygens_on_Si": 0.11, "share_of_its_oxygens_on_Hf": 0.67}, "Na": {"effective_coordination_number": 4.26, "oxygen_bond_angstrom": 2.389, "share_of_its_oxygens_on_Si": 0.87, "share_of_its_oxygens_on_Hf": 0.17}}, "Si_O_Si_bridges": 43, "oxygens_on_one_Si": 10, "O_O_bonds": 0}, "structure_from_the_learned_potentials": {"cell_angstrom": [10.5, 10.5, 29.0], "elements": "O O Si O O O O Si O O O Si O O O Si O Si Si O O O O O O O Si O Si Si O O O Si O O Si O Si O Si O O O O Si O O Si O Si O O O O Si O O Si O O Si Si O O Si Si O Si Si O O O O Hf O O O O O O O O O Hf Hf O Hf Hf O O Hf O Hf O O O Hf O Hf Hf O O O O O O Hf Hf O O O Hf Hf O O Hf O Hf O O Hf O O O Hf O O O O Hf Hf O Hf O O O Hf O O O O Hf Hf Mo O Na Na O O Na O Na O Na O Na O O O Mo", "tags": "10001001100001100100101100100110101011111001100111110011100001001111001122121112221222121112211211212121222122111212121122221221111222112111212111111111111111111", "positions_angstrom": [[6.46, 9.02, 10.046], [10.329, 9.98, 5.582], [3.38, 1.358, 6.285], [6.757, 5.049, 8.479], [0.87, 9.345, 9.952], [6.169, 8.656, 5.782], [4.841, 9.188, 7.964], [3.515, 0.408, 11.513], [4.174, 4.838, 12.795], [3.032, 5.545, 5.357], [8.821, 7.913, 5.658], [7.364, 7.682, 6.325], [7.902, 3.769, 6.51], [6.324, 6.586, 12.423], [3.558, 1.778, 10.617], [0.332, 0.782, 6.4], [10.494, 8.426, 7.69], [4.358, 2.038, 9.207], [10.331, 9.633, 8.779], [9.469, 2.91, 8.506], [9.241, 3.883, 10.903], [4.723, 3.605, 9.106], [4.806, 5.921, 10.343], [5.601, 0.949, 9.246], [10.488, 4.592, 6.802], [1.016, 7.548, 5.391], [10.361, 3.339, 9.826], [3.54, 8.05, 6.019], [9.413, 3.357, 6.946], [7.916, 6.85, 12.15], [9.235, 2.938, 13.405], [0.295, 0.471, 8.004], [0.623, 2.156, 10.503], [10.304, 8.426, 6.06], [2.073, 10.44, 11.968], [1.853, 0.997, 5.965], [1.073, 9.186, 11.556], [8.11, 8.279, 12.945], [4.088, 0.688, 14.514], [7.736, 2.013, 15.466], [9.674, 4.263, 12.447], [9.912, 2.078, 6.078], [6.963, 6.157, 6.022], [6.346, 4.286, 11.129], [0.856, 4.615, 9.294], [3.625, 4.202, 6.123], [1.872, 6.428, 7.522], [1.475, 7.761, 12.017], [7.789, 8.314, 9.44], [4.172, 9.732, 10.594], [5.731, 4.721, 9.677], [10.166, 9.709, 12.225], [3.558, 1.579, 7.892], [3.666, 2.724, 5.434], [4.813, 1.879, 15.314], [5.253, 9.856, 9.374], [4.387, 0.686, 12.874], [4.324, 0.111, 5.818], [2.386, 6.914, 6.039], [5.187, 4.408, 6.49], [7.48, 7.823, 7.925], [9.179, 9.407, 13.47], [4.714, 9.126, 6.363], [2.556, 3.998, 7.346], [8.185, 7.185, 10.542], [8.983, 1.716, 14.503], [5.318, 5.39, 11.893], [0.706, 4.618, 12.541], [6.7, 4.818, 6.868], [1.29, 4.928, 7.758], [8.068, 8.498, 18.41], [8.826, 9.574, 9.377], [6.41, 5.89, 23.579], [1.16, 8.644, 21.818], [1.028, 10.251, 15.942], [1.151, 5.917, 21.627], [1.538, 4.36, 15.323], [10.431, 9.141, 17.333], [4.869, 5.796, 18.254], [4.663, 8.646, 21.806], [4.662, 0.671, 21.621], [6.41, 0.64, 23.574], [6.53, 4.197, 19.992], [2.907, 5.892, 23.573], [9.912, 9.764, 22.116], [8.158, 1.927, 23.211], [4.721, 8.535, 18.377], [8.158, 7.176, 23.208], [1.106, 9.223, 19.099], [6.328, 0.068, 17.644], [8.066, 1.869, 18.514], [4.66, 1.929, 23.205], [4.658, 3.395, 21.816], [4.643, 10.474, 19.125], [10.281, 7.498, 19.835], [9.909, 8.329, 23.643], [6.35, 7.188, 19.844], [6.283, 1.813, 16.752], [6.407, 8.332, 23.63], [4.838, 3.895, 19.045], [4.659, 7.181, 23.2], [9.946, 6.075, 15.412], [6.407, 3.081, 23.64], [7.891, 5.948, 18.027], [1.155, 3.392, 21.815], [9.906, 5.887, 23.579], [8.165, 8.641, 21.818], [9.291, 7.675, 16.497], [9.905, 4.511, 22.108], [9.906, 3.079, 23.636], [6.296, 3.68, 17.495], [9.479, 3.751, 16.966], [8.392, 6.868, 19.781], [2.906, 4.512, 22.108], [9.919, 10.087, 19.909], [2.913, 8.331, 23.63], [4.282, 6.95, 19.763], [9.913, 0.639, 23.587], [8.14, 3.884, 18.548], [2.326, 7.433, 19.281], [2.907, 3.08, 23.635], [2.912, 9.764, 22.105], [8.165, 0.665, 21.63], [4.66, 5.916, 21.623], [0.195, 6.466, 17.619], [1.158, 1.928, 23.207], [2.914, 0.64, 23.572], [4.774, 6.977, 15.974], [2.533, 0.54, 14.793], [6.359, 10.065, 20.083], [6.297, 7.382, 17.609], [6.409, 4.512, 22.11], [8.156, 3.388, 21.816], [1.156, 7.178, 23.207], [9.607, 4.833, 19.83], [10.299, 1.22, 15.307], [8.157, 5.915, 21.626], [1.063, 5.847, 19.423], [4.598, 1.943, 18.549], [2.925, 9.866, 20.009], [1.155, 0.669, 21.626], [1.97, 10.443, 17.666], [6.416, 9.764, 22.105], [8.064, 10.47, 19.159], [3.877, 8.177, 15.07], [3.879, 7.683, 13.441], [5.714, 8.858, 12.462], [3.85, 4.154, 14.873], [9.935, 8.918, 14.822], [8.775, 5.638, 12.734], [2.21, 5.891, 11.12], [1.446, 4.461, 17.971], [2.009, 2.909, 12.115], [8.462, 0.373, 13.614], [9.243, 1.224, 11.392], [2.177, 8.334, 15.563], [0.94, 6.511, 13.75], [7.391, 7.769, 16.01], [4.834, 9.772, 15.015], [3.139, 4.878, 19.968], [0.362, 4.826, 16.513]]}, "structure_after_r2SCAN": {"cell_angstrom": [10.5, 10.5, 29.0], "elements": "O O Si O O O O Si O O O Si O O O Si O Si Si O O O O O O O Si O Si Si O O O Si O O Si O Si O Si O O O O Si O O Si O Si O O O O Si O O Si O O Si Si O O Si Si O Si Si O O O O Hf O O O O O O O O O Hf Hf O Hf Hf O O Hf O Hf O O O Hf O Hf Hf O O O O O O Hf Hf O O O Hf Hf O O Hf O Hf O O Hf O O O Hf O O O O Hf Hf O Hf O O O Hf O O O O Hf Hf Mo O Na Na O O Na O Na O Na O Na O O O Mo", "tags": "10001001100001100100101100100110101011111001100111110011100001001111001122121112221222121112211211212121222122111212121122221221111222112111212111111111111111111", "positions_angstrom": [[6.45, 9.106, 10.029], [10.329, 9.98, 5.582], [3.38, 1.358, 6.285], [6.757, 5.049, 8.479], [0.846, 9.362, 9.966], [6.169, 8.656, 5.782], [4.841, 9.188, 7.964], [3.436, 0.524, 11.491], [3.969, 5.396, 12.658], [3.032, 5.545, 5.357], [8.821, 7.913, 5.658], [7.364, 7.682, 6.325], [7.902, 3.769, 6.51], [6.218, 6.901, 12.253], [3.432, 1.832, 10.536], [0.332, 0.782, 6.4], [10.494, 8.426, 7.69], [4.325, 2.064, 9.206], [10.331, 9.633, 8.779], [9.469, 2.91, 8.506], [9.126, 4.187, 10.718], [4.723, 3.605, 9.106], [4.773, 6.084, 10.125], [5.585, 0.989, 9.26], [10.488, 4.592, 6.802], [1.016, 7.548, 5.391], [10.288, 3.427, 9.841], [3.54, 8.05, 6.019], [9.413, 3.357, 6.946], [7.825, 7.05, 12.063], [8.829, 3.106, 13.118], [0.295, 0.471, 8.004], [0.339, 2.213, 10.655], [10.304, 8.426, 6.06], [2.016, 10.511, 11.982], [1.853, 0.997, 5.965], [0.959, 9.307, 11.585], [8.064, 8.479, 12.832], [3.895, 1.221, 14.415], [7.502, 2.316, 15.315], [9.446, 4.427, 12.305], [9.912, 2.078, 6.078], [6.963, 6.157, 6.022], [6.185, 4.491, 11.17], [0.874, 4.592, 9.289], [3.625, 4.202, 6.123], [1.872, 6.428, 7.522], [1.22, 7.872, 12.116], [7.763, 8.396, 9.4], [4.134, 9.83, 10.606], [5.672, 4.79, 9.645], [10.07, 10.006, 12.154], [3.558, 1.579, 7.892], [3.666, 2.724, 5.434], [4.612, 2.473, 15.12], [5.206, 9.896, 9.378], [4.3, 0.934, 12.826], [4.324, 0.111, 5.818], [2.386, 6.914, 6.039], [5.187, 4.408, 6.49], [7.48, 7.823, 7.925], [9.032, 9.684, 13.348], [4.714, 9.126, 6.363], [2.556, 3.998, 7.346], [8.208, 7.284, 10.48], [8.654, 1.958, 14.273], [5.179, 5.73, 11.745], [0.484, 4.618, 12.579], [6.7, 4.818, 6.868], [1.29, 4.928, 7.758], [7.768, 9.201, 18.243], [8.802, 9.655, 9.316], [6.07, 6.659, 23.418], [0.82, 9.413, 21.658], [0.862, 10.709, 15.771], [0.811, 6.686, 21.466], [1.238, 4.951, 15.294], [10.19, 9.767, 17.192], [4.578, 6.488, 18.09], [4.324, 9.415, 21.646], [4.322, 1.44, 21.461], [6.07, 1.409, 23.414], [6.182, 4.919, 19.822], [2.567, 6.661, 23.412], [9.572, 10.533, 21.955], [7.818, 2.696, 23.051], [4.387, 9.203, 18.152], [7.819, 7.945, 23.048], [0.795, 9.899, 18.972], [6.03, 0.71, 17.475], [7.668, 2.563, 18.354], [4.32, 2.698, 23.045], [4.318, 4.164, 21.656], [4.281, 11.145, 18.864], [9.977, 8.213, 19.625], [9.57, 9.098, 23.483], [6.041, 7.904, 19.644], [6.045, 2.463, 16.621], [6.068, 9.1, 23.47], [4.528, 4.59, 18.83], [4.319, 7.95, 23.04], [9.527, 6.568, 15.392], [6.067, 3.85, 23.479], [7.65, 6.677, 17.844], [0.816, 4.161, 21.655], [9.567, 6.656, 23.418], [7.826, 9.41, 21.658], [8.998, 8.264, 16.429], [9.565, 5.28, 21.948], [9.566, 3.848, 23.476], [6.024, 4.386, 17.306], [9.134, 4.308, 16.879], [8.088, 7.592, 19.63], [2.566, 5.281, 21.948], [9.58, 10.8, 19.742], [2.573, 9.1, 23.469], [3.969, 7.648, 19.583], [9.573, 1.408, 23.427], [7.806, 4.585, 18.415], [2.018, 8.138, 19.14], [2.567, 3.849, 23.475], [2.573, 10.532, 21.944], [7.825, 1.434, 21.47], [4.321, 6.685, 21.463], [0.04, 7.094, 17.442], [0.818, 2.696, 23.047], [2.574, 1.408, 23.412], [4.546, 7.496, 15.798], [2.306, 1.204, 14.58], [5.98, 10.785, 19.911], [6.002, 8.08, 17.424], [6.07, 5.281, 21.95], [7.816, 4.157, 21.655], [0.816, 7.947, 23.047], [9.263, 5.578, 19.698], [10.081, 1.588, 14.942], [7.817, 6.684, 21.466], [0.774, 6.522, 19.286], [4.324, 2.631, 18.303], [2.605, 10.59, 19.852], [0.815, 1.438, 21.466], [1.812, 11.006, 17.46], [6.076, 10.533, 21.944], [7.702, 11.162, 19.008], [3.662, 8.732, 14.941], [3.829, 8.407, 13.281], [5.832, 9.252, 12.55], [3.456, 4.591, 14.624], [9.757, 9.313, 14.733], [8.626, 5.821, 12.685], [2.035, 5.849, 11.333], [1.032, 4.982, 17.973], [1.038, 2.349, 12.807], [8.156, 0.572, 13.431], [8.816, 1.284, 11.051], [1.927, 8.895, 15.338], [0.489, 6.607, 13.688], [7.127, 8.472, 15.842], [4.504, 10.356, 15.166], [2.833, 5.622, 19.792], [0.034, 5.39, 16.466]]}, "run_times": ["melt and quench of 2 cells with the learned potential PET-MAD, 64 runs (161 atoms): 1,928 to 7,036 s each on 4 vCPUs (AMD EPYC, Intel Xeon).", "r²SCAN relaxation, 127 runs (161 atoms): 103 to 718 s each on 16 vCPUs (AMD EPYC, Intel Xeon).", "HSE06 single point, 4 runs (161 atoms): 745 to 790 s each on 16 vCPUs (AMD EPYC, Intel Xeon)."]}